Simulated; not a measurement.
{"property": "migration barrier of a dopant or an impurity", "host": "AlN", "host_structure": "wurtzite", "guest": "Sn", "defect": "interstitial Sn", "charge": 0, "unpaired_electrons": 0, "choice_of_charge": "A rough first look in r²SCAN tried the charges +4, +2 and 0. This one was taken as the lowest of those over part of the gap. It needn't be the stable one at a given Fermi level.", "definition": "The highest point of the lowest path that was found on which the guest can travel without end in at least one direction, counted from the defect's lowest form (a form is a relaxed local minimum), at a fixed charge and spin. As for diffusion in equilibrium, the path needn't pass through that form, though a guest that starts there has to get out of it first. The guest may take a host atom's site while that atom stays beside it (within 3.3 Å for the lowest form, unless the path has a lower one, and about 4.7 Å on the way, or 0.3 Å more in the larger cell). It leaves out the energy to form the defect, and any trapping at others.", "method": "Plane-wave PAW DFT in our DFT code, on the host's r²SCAN lattice, with the supercell fixed and all atoms free. Forms were relaxed from many starts and joined by climbing-image elastic bands, in r²SCAN at 420 eV, in 96 sites with one mean-value k-point. The search then went on from its low forms and hops in 300 sites with the Γ point. In all it took 253 relaxations and 193 bands in r²SCAN. r²SCAN's barrier is from single points on the deciding structures, at 520 eV with one mean-value k-point. HSE06's adds to each of those the change from r²SCAN to HSE06 in the 96-site cell, where both relaxed the forms and the bands. HSE06 had no search of its own. The barrier has no spin polarisation. Single points at 420 eV, with the searches' k-points, then tested the lowest form and the highest saddle against r²SCAN's triplet and, if that lay under 2.5 eV above, against a start with opposite spins. Warnings about magnetism can come from those. There is no zero-point, thermal, spin–orbit or added dispersion term.", "known_errors": "Against measured barriers of interstitials, r²SCAN missed 13 in covalent semiconductors, mostly silicon, by 0.11 eV on average (at worst 0.75 too low); 5 of H, Li and He in TiO₂, SnO₂ and In₂O₃ by 0.42 eV on average (at worst 1.15 too low); and 10 loosely measured ones, most in nitrides, by 0.43 eV on average (at worst 1.15 too low). HSE06 did about as well. None was of a halogen or in HfO₂, ZrO₂ or Al₂O₃, and a measured barrier can include trapping or be along a harder direction. The search can miss a lower form or path. A second one, with other random starts and twice the effort, moved 3 of 97 barriers by over 0.1 eV. VASP, on the same structures, came within 0.02 eV of 18 r²SCAN barriers of closed-shell defects in hosts with a gap, on average, and 0.11 at worst.", "doubts": ["Some of these results are doubtful; see the notes after them."], "migration_barrier_eV": {"r2SCAN": 1.25, "HSE06": 1.29}, "r2SCAN_barrier_is_for_travel": "within the (0 0 1) plane", "directions": {"about": "These are r²SCAN's as relaxed, and those by extent count from form A. Directions and planes are in the conventional cell, and stand for their equivalents, which together may span more dimensions than one path does. All but the lowest had a lighter search, and so are upper bounds.", "r2SCAN_barriers_by_extent_of_travel_eV": {"within the (0 0 1) plane": 1.23, "in all three dimensions": 1.66}, "if_it_never_rests_on_a_host_site": {"r2SCAN_barrier_eV": 1.16, "from_a_form_whose_r2SCAN_energy_is_eV": 0.07, "which_is": "Sn 0.8 Å from a site of Al, with a displaced Al atom 2.3 Å from it. Nearest to the guest are 2 N at 2.13 to 2.16 Å, 1 Al at 2.32 Å, 1 N at 2.62 Å and 2 Al at 2.64 to 2.66 Å."}}, "path": {"about": "Structures and energies here are r²SCAN's as relaxed, before the final single points, and energies count from form A. A letter stands for all of a form's copies by symmetry, and a hop may be taken either way. Up to five of the lowest forms are listed, with those on the path. Other atoms than those named may lie well off their sites.", "forms": {"A": {"r2SCAN_energy_eV": 0.0, "is": "Sn 0.6 Å from a site of N, with a displaced N atom 2.0 Å from it. Nearest to the guest are 1 N at 1.97 Å and 2 Al at 2.36 to 2.37 Å."}, "B": {"r2SCAN_energy_eV": 0.07, "is": "Sn 0.8 Å from a site of Al, with a displaced Al atom 2.3 Å from it. Nearest to the guest are 2 N at 2.13 to 2.16 Å, 1 Al at 2.32 Å, 1 N at 2.62 Å and 2 Al at 2.64 to 2.66 Å."}, "C": {"r2SCAN_energy_eV": 0.14, "is": "Sn between the sites, with a displaced Al atom 2.3 Å from it. Nearest to the guest are 1 N at 2.04 Å, 1 Al at 2.26 Å and 2 N at 2.47 Å."}, "D": {"r2SCAN_energy_eV": 0.49, "is": "Sn on a site of Al, with a displaced Al atom 2.5 Å from it. Nearest to the guest are 3 N at 2.14 to 2.18 Å and 1 Al at 2.46 Å."}, "E": {"r2SCAN_energy_eV": 0.67, "is": "Sn 0.7 Å from a site of Al, with a displaced Al atom 2.5 Å from it. Nearest to the guest are 2 N at 2.14 to 2.22 Å, 3 Al at 2.45 to 2.66 Å and 1 N at 2.55 Å."}}, "hops": [{"hop": 1, "between": ["C", "A"], "largest_moves": "N by 0.9 Å and Sn by 0.7 Å", "r2SCAN_energies_along_it_eV": [0.14, 0.4, 0.25, 0.07, 0.0]}, {"hop": 2, "between": ["C", "C"], "largest_moves": "Sn by 2.2 Å, Al by 1.3 Å and Al by 1.3 Å", "r2SCAN_energies_along_it_eV": [0.14, 0.59, 1.01, 1.15, 1.23, 1.16, 1.04, 0.57, 0.14], "is_the_highest": true}], "a_sequence_of_hops_that_repeats": [1, 2, 1], "at_the_highest_saddle": "Nearest to the guest are 4 N at 2.29 to 2.48 Å, 3 Al at 2.43 to 2.49 Å and 3 Al at 2.74 Å."}, "other_spins_with_energies_over_this_lowest_form": [{"unpaired_electrons": 2, "lowest_form_eV": {"r2SCAN": 0.17, "HSE06": 0.29}, "top_of_its_path_eV": {"r2SCAN": 1.3, "HSE06": 1.42}}], "r2SCAN_as_relaxed_by_sites_in_the_supercell_eV": {"96": 0.9, "300": 1.23, "96, for the larger cell's form and saddle": 0.9}, "structures": {"about": "The cells are the host's r²SCAN ones. The atoms are those within 4.5 Å of the guest, in Å from it, as r²SCAN relaxed them. The saddle needn't lie beside the lowest form.", "space_group": "P6_3mc (186)", "conventional_cell_ang": [[3.107, 0.0, 0.0], [-1.553, 2.69, 0.0], [0.0, 0.0, 4.978]], "supercell_ang": [[0.0, 0.0, 14.935], [15.533, 0.0, 0.0], [-7.767, 13.452, 0.0]], "lowest_form": ["Sn 0.00 0.00 0.00", "N -0.98 0.55 1.62", "Al -0.31 0.17 -2.33", "Al 1.73 -1.02 1.26", "Al -0.38 2.24 1.40", "Al -2.14 -0.82 1.40", "N 1.40 -0.83 -2.19", "N -1.92 -0.84 -2.22", "N -0.25 2.06 -2.23", "N 1.25 2.76 0.51", "N 3.04 0.10 0.49", "N 1.41 -2.72 0.49", "N -1.78 -2.49 0.52", "Al 2.88 0.10 -1.44", "Al 1.34 -2.58 -1.43", "Al 1.27 2.80 -1.43", "Al -0.35 0.18 3.40", "Al -1.80 -2.54 -1.43", "N 1.35 -0.80 3.07", "N -1.84 2.93 0.47", "N -3.48 0.10 0.48", "Al 2.85 1.88 1.11", "Al -0.22 -3.45 1.11", "Al -1.79 2.82 -1.42", "Al -3.35 0.11 -1.42", "N -0.23 2.16 3.27", "N -2.00 -0.92 3.27", "Al -3.29 1.88 1.12", "N 2.84 1.90 -2.00", "N -0.24 -3.45 -2.00", "N -3.34 1.91 -2.01", "Al 1.42 -0.84 -4.04", "N -0.26 0.13 -4.40"], "highest_saddle": ["Sn 0.00 0.00 0.00", "N 0.44 1.44 1.72", "N -1.03 -1.10 1.72", "Al -1.02 -1.27 -1.80", "Al 0.59 1.52 -1.80", "N -1.14 0.66 -2.09", "N 2.03 -1.17 0.80", "Al -1.26 0.73 2.02", "Al 2.11 -1.22 -1.23", "Al 2.14 0.61 1.60", "Al 0.54 -2.16 1.60", "N 0.64 -2.19 -1.95", "N 2.22 0.54 -1.95", "N -2.54 1.47 0.83", "Al -2.55 1.47 -1.15", "Al -2.59 -2.10 1.52", "Al 0.52 3.29 1.52", "N 0.55 3.36 -1.83", "N -2.63 -2.16 -1.83", "N 0.53 -3.86 0.80", "N 3.60 1.47 0.80", "N -1.15 0.66 3.82", "Al 0.54 -3.88 -1.13", "Al 3.63 1.47 -1.13", "Al -1.08 0.62 -3.90", "N 2.20 0.54 3.47", "N 0.63 -2.17 3.47", "Al 0.57 1.53 3.82", "Al -1.04 -1.25 3.82", "N -4.10 -1.21 0.80", "N -1.01 4.16 0.80", "Al -4.13 0.58 1.39", "Al -2.57 3.29 1.39", "Al -1.00 4.16 -1.12", "Al -4.10 -1.21 -1.12", "Al 3.63 -2.10 1.39", "Al 0.62 -2.17 -3.80", "Al 2.19 0.55 -3.80", "N -2.57 3.27 -1.71", "N -4.12 0.59 -1.71"]}, "notes_on_the_results": {"doubts": ["r²SCAN's barrier changed by +0.33 eV from the smaller supercell to the larger, so it may not be converged in the cell's size."]}, "warnings_in_any_run_including_those_set_aside": {"cutoff_below_recommended": "The cutoff of 420 eV is below the recommended 500 eV.", "neb_end_point": "The last end point is at least 0.114 eV higher than another geometry on the same side of the energy maximum, so the barrier from this end point is underestimated.", "changed_spin": "The magnetic moment of an atom or the cell changed by 0.1 Bohr magnetons between two SCF runs.", "lost_moment": "An atom or the cell lost its initial magnetic moment.", "neb_electronic_states": "The barrier may be based on energies from two different electronic states."}, "run_times": ["a first look at one charge, with several r²SCAN relaxations side by side, in our DFT code (97 atoms): 240 s on 16 vCPUs (AMD EPYC).", "a stretch of the search, which is many r²SCAN relaxations and elastic bands, in our DFT code, 7 runs (97 to 301 atoms): 1,574 to 6,580 s each on 16 vCPUs (AMD EPYC, Intel Xeon).", "r²SCAN single point, in our DFT code, 6 runs (97 atoms): 12 to 16 s each on 16 vCPUs (AMD EPYC, Intel Xeon).", "r²SCAN single point, at the higher cutoff and on the finer mesh, in our DFT code, 7 runs (301 atoms): 43 to 205 s each on 16 vCPUs (AMD EPYC, Intel Xeon).", "relaxations in r²SCAN and then in HSE06, in our DFT code, 5 runs (97 atoms): 63 to 210 s each on 16 vCPUs (AMD EPYC, Intel Xeon).", "elastic bands in r²SCAN and then in HSE06, with their ends' relaxations, in our DFT code, 2 runs (97 atoms): 599 to 973 s each on 16 vCPUs (AMD EPYC, Intel Xeon).", "HSE06 single point, in our DFT code, 2 runs (97 atoms): 39 to 54 s each on 16 vCPUs (AMD EPYC).", "r²SCAN single points that test a closed shell against spin-polarised states, in our DFT code (301 atoms): 243 s on 16 vCPUs (AMD EPYC).", "r²SCAN and HSE06 single points that test a closed shell against spin-polarised states, in our DFT code, 2 runs (97 atoms): 196 to 260 s each on 16 vCPUs (AMD EPYC)."]}